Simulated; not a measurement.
{"formula": "TaGa3", "space_group": "Imm2", "property": "optical response and colour of a metal", "method": {"name": "r²SCAN", "program": "dft", "known_error": "In our tests on 21 metals, its reflectance near 633 nm missed the measured one by 4 percentage points in the median, but by 19 to 28 in copper, TiN and AuAl₂, and in an earlier test by 38 in VN."}, "notes": ["The spectrum is that of independent particles, without local fields or spin–orbit coupling. The free electrons' damping isn't calculated, but taken as 0.1 eV. The transitions between bands are smeared by 0.1 eV, and their lifetimes, which would smooth peaks and dips, are left out.", "A reflectance is a flat surface's at normal incidence, and the colour is that of its mirror reflection in daylight. They and ε are means over polarisations. The film is free-standing and has that mean ε, and the sunlight is AM1.5G. The sphere is far smaller than the wavelength, and a value for a range is a mean over photon energy. The dip is the lowest clear local minimum from 390 to 750 nm, and its place is only rough.", "The lowest plasmon is taken as the first energy at which ε₁ rises through zero with an ε₂ under 2, or under 5 if that zero is sharp. The strongest peak of energy loss can lie far higher. Over 8 eV ε₁ often grazes zero, so the plasmon can be many eV wide, and another zero could have counted. Its energy hasn't been tested against measurement."], "structure": {"cell": {"a": 2.934, "b": 9.133, "c": 4.839}, "sites": [["Ta", "2a", 0, 0, 0], ["Ga", "2b", 0, 0.5, 0.0142], ["Ga", "4d", 0, 0.2554, 0.6794]], "relaxed_in": "r²SCAN", "starting_structure": "a calculated one from the Alexandria database"}, "values": {"unscreened_plasma_energy_of_free_electrons_eV": 6.54, "least_unscreened_plasma_energy_over_polarisations_eV": 5.8, "polarisation_of_plasmon_and_onset": "along c", "lowest_plasmon_eV": 15.3, "interband_onset_eV": null, "reflectance_percent": {"450 nm": 56, "550 nm": 53, "633 nm": 53, "650 nm": 54}, "permittivity_at_633_nm": {"ε1": 6.2, "ε2": 24}, "dip_in_reflectance": {"wavelength_nm": 610, "reflectance_percent": 53}, "interband_ε2": {"0.5 eV": 19, "0.75 eV": 24, "1 eV": 13, "1.25 eV": 16, "1.5 eV": 23, "2 eV": 23, "3 eV": 27, "5 eV": 15}, "colour_CIELAB": {"L*": 78, "a*": 1, "b*": -3, "C*": 3}, "sunlight_absorbed_by_an_opaque_piece_percent": 40, "daylight_through_a_10_nm_film_percent": 18, "width_of_hyperbolic_range_eV": 0.0, "absorption_of_a_small_sphere_in_water_um2_per_um3": {"400 to 700 nm": 9.2, "700 to 1350 nm": 5.6}, "mean_interband_ε2_from_800_to_2500_nm": 18}, "ground_state": {"method": "r²SCAN", "program": "dft", "energy_above_hull_meV_per_atom": 102, "magnetic_order": "none"}, "notes_on_the_results": {"notes": ["The free electrons' plasma energy is 6.54 eV (6.8 along a, 5.8 along b and 6.9 along c). The plasmon is given for light polarised along c, where the crystal conducts best. That polarisation's ε₁ first rises through zero at 1.46 eV, but with an ε₂ of 18 that is too damped to count as a plasmon. The lowest zero that is sharp, or has little loss, is the plasmon at 15.30 eV.", "Up to 8 eV, the mean ε₂ of the transitions between bands has a local peak of 27 at 2.9 eV. For light polarised along c, the ε₂ of the transitions between bands is already over 1 at 0.3 eV, the lowest energy that is looked at, so no onset is given. A clear window, in which it stays under 1 just above the plasmon, is looked for only where the plasmon lies under 5 eV.", "At 633 nm, depending on the polarisation, it reflects 55% along a, 53% along b and 51% along c, a contrast of 4 points.", "The absorption of a small sphere of it in water has no strong, clear peak between 0.5 and 5 eV, but rises to 34 μm² per μm³ by 5 eV. The sphere's plasmon needs ε₁ near −3.5 and a small ε₂.", "From 1.07 eV to 1.46 eV, ε₁ is negative for one polarisation and positive for another, and that is the widest of several such stretches. But to count as hyperbolic it has to be larger in size than ε₂ in both, and no such range is 0.05 eV wide. Within that stretch it comes nearest at 1.22 eV, where ε is −3.1 + 18i along a, 9.5 + 18i along b and −9.2 + 17i along c.", "The remaining notes are on the crystal's structure and ground state.", "Another structure of this formula, one from the Materials Project in space group I4/mmm, lies 96 meV per atom below the crystal."]}, "run_times": {"this_property": ["r²SCAN single point with independent-particle optics (4 atoms, 960 k-points, 480-point k-mesh for the optics, 53 bands, k·p interpolation between the k-points): 2.2 min on 4 vCPUs (Intel Xeon)."]}}